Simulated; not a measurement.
{"material": "amorphous B₅₇Si₂₃Al₂₀ oxide", "family": "silicate glasses and oxynitrides", "design": {"base": "B", "second": "Si", "second_percent": 23, "third": "Al", "third_percent": 20, "fourth": null, "fourth_percent": 0, "nitrogen": 0}, "nominal_atomic_percent": {"Al": 7.65, "B": 21.8, "O": 61.76, "Si": 8.8}, "method": "One cell of this glass, which learned potentials quenched from the melt and DFT then relaxed. One cell's values scatter about the glass's. Springs kept the hot anions from pairing. So fast a quench leaves more disorder than a real glass has, and the composition may really crystallise or unmix. VASP then calculated the cells in r²SCAN+rVV10 at one k-point, without spin. A cell counts as relaxed if no force is over 0.15 eV/Å. A learned potential proposes how the ions follow a strain or a field, and directions in which it slides are pinned. That can leave one cell's modulus a fifth too high. The moduli are Voigt's averages, an upper bound. Neighbours are counted within 1.32 times the cation's usual distance to its three nearest anions, and their means are over the cations. The mean bond length averages each kind of bond's median. The formation energy is from the elements' crystals and molecules, whose runs had their own cutoff and k-meshes, with no correction. The electrons' responses are plain r²SCAN's. The spectrum is of independent electrons on a finer mesh, with the empty bands raised by HSE06's shift. Tauc's line is fitted where α is 30,000 to 200,000 per cm, and no gap is given where it ends well below the cells' lowest transitions. The index is at 633 nm, from ε∞ in a finite field, with that spectrum's dispersion.", "check_against_measurements": {"summary": "Against measurements on dense films and bulk glasses of oxides and oxynitrides, this method's mean error, and its root-mean-square error in a change, were: density 1% low and 5% (45 cases); Young's modulus 18% low and 21% (29 cases); index 1% high and 3% (34 cases); dielectric constant κ 3% low and 37% (76 cases); Tauc gap 13% low and 23% (31 cases, and 1 with no value). Over amorphous materials of all sorts, they were 1% high and 2% for 50 bond lengths, and 1% high and 13% for 53 coordination numbers. No formation energy or thermal conductivity was compared.", "properties": {"density": {"bar": "met", "least_change_taken_as_resolved": "12%"}, "Young's modulus": {"bar": "missed, with an error in a change of 21% (23% among films), against a bar of 11% and 64% for predicting no change", "least_change_taken_as_resolved": "26%"}, "refractive index": {"bar": "missed, with an error in a change of 4.1% among films, against a bar of 3.5% and 19% for predicting no change", "least_change_taken_as_resolved": "7%"}, "dielectric constant κ": {"bar": "missed, with an error in a change of 37% (45% among films), against a bar of 15% and 90% for predicting no change", "least_change_taken_as_resolved": "57%"}, "Tauc gap": {"bar": "missed, with an error in a change of 23%, against a bar of 9% and 39% for predicting no change", "least_change_taken_as_resolved": "26%"}, "mean bond length": {"bar": "missed, with an error in a change of 2.7% among films, against a bar of 2% and 22% for predicting no change", "least_change_taken_as_resolved": "4%"}, "mean coordination number": {"bar": "missed, with an error in a change of 13% (15% among films), against a bar of 10% and 69% for predicting no change", "least_change_taken_as_resolved": "17%"}}}, "atoms_in_the_cell": {"Al": 8, "B": 22, "O": 63, "Si": 9}, "density_g_per_cm3": 2.225, "youngs_modulus_gpa": 47.753, "mean_coordination": 3.487, "mean_bond_length_angstrom": 1.531, "formation_energy_ev_per_atom": -2.747, "static_dielectric_constant": 4.441, "refractive_index": 1.516, "tauc_gap_ev": 7.477, "bulk_modulus_gpa": 28.148, "shear_modulus_gpa": 19.615, "electronic_dielectric_constant": 2.27, "hse06_gap_between_levels_at_gamma_ev": 6.547, "failures": [], "structure_from_the_learned_potential": {"cubic_cell_side_angstrom": 10.877, "positions_angstrom": {"Al": [[9.741, 3.716, 7.607], [1.238, 7.869, 7.4], [3.652, 9.173, 5.799], [2.731, 2.815, 9.098], [8.177, 4.2, 3.292], [2.828, 4.893, 4.275], [10.719, 4.15, 2.216], [6.541, 5.894, 5.698]], "B": [[5.06, 6.681, 10.022], [8.739, 6.666, 4.816], [0.982, 4.914, 9.135], [4.941, 7.128, 7.605], [5.981, 7.599, 1.304], [5.268, 4.533, 0.368], [2.663, 9.181, 9.325], [0.311, 1.572, 8.953], [3.118, 3.917, 0.68], [6.9, 3.205, 6.681], [10.107, 8.138, 3.092], [0.551, 9.485, 6.044], [8.437, 7.847, 7.238], [8.969, 1.006, 8.003], [2.503, 8.832, 0.83], [8.577, 7.11, 9.747], [7.846, 10.267, 6.559], [4.349, 10.615, 8.022], [2.145, 5.067, 7.044], [0.786, 0.748, 4.843], [5.278, 1.41, 9.447], [8.433, 8.077, 1.126]], "O": [[2.746, 4.508, 6.009], [4.454, 3.595, 0.885], [1.523, 1.737, 8.471], [4.904, 7.507, 2.104], [0.014, 2.642, 1.401], [8.771, 7.227, 8.389], [6.172, 3.981, 5.725], [0.617, 2.041, 5.162], [5.932, 6.262, 7.282], [9.759, 3.534, 3.731], [8.27, 3.275, 10.215], [4.476, 10.801, 6.59], [2.019, 7.58, 0.961], [8.452, 5.834, 10.213], [3.115, 6.541, 3.862], [8.031, 5.539, 4.449], [3.233, 9.977, 8.325], [1.311, 5.827, 10.057], [8.206, 0.841, 9.085], [4.763, 5.369, 10.271], [5.86, 7.424, 10.833], [1.514, 0.36, 3.761], [10.633, 4.441, 8.9], [5.333, 0.155, 8.845], [4.289, 7.92, 6.74], [8.747, 0.387, 6.841], [4.546, 7.272, 8.923], [10.643, 8.603, 6.714], [0.225, 5.723, 1.604], [10.844, 1.072, 10.155], [2.33, 9.738, 1.831], [10.07, 1.911, 8.045], [7.249, 7.896, 1.785], [1.172, 4.264, 3.774], [6.783, 3.242, 3.341], [8.851, 4.512, 1.682], [8.575, 8.146, 10.625], [6.548, 4.661, 0.794], [7.893, 9.085, 7.193], [8.681, 1.177, 0.775], [4.359, 2.286, 9.011], [8.019, 3.676, 7.234], [9.561, 8.26, 1.861], [1.495, 6.239, 7.083], [2.105, 4.372, 8.32], [2.678, 5.041, 1.329], [2.339, 3.219, 10.725], [5.682, 6.676, 4.458], [6.405, 1.941, 6.934], [0.165, 10.705, 5.631], [5.198, 1.64, 4.681], [6.854, 10.557, 5.66], [10.819, 0.001, 1.677], [1.611, 8.445, 8.972], [4.19, 8.941, 4.201], [6.204, 1.669, 10.437], [10.534, 4.216, 6.156], [1.906, 9.085, 6.104], [9.647, 7.303, 4.089], [0.306, 8.913, 3.404], [4.187, 3.911, 3.807], [3.134, 9.311, 10.591], [8.266, 7.013, 6.083]], "Si": [[5.494, 3.201, 4.274], [4.465, 7.413, 3.701], [1.026, 10.168, 2.64], [7.814, 1.719, 10.4], [1.535, 6.068, 0.771], [10.335, 1.275, 0.822], [8.06, 4.599, 0.254], [0.132, 3.525, 4.813], [5.752, 0.828, 5.932]]}}, "structure_relaxed_by_dft": {"cubic_cell_side_angstrom": 10.856, "positions_angstrom": {"Al": [[9.713, 3.717, 7.594], [1.217, 7.852, 7.383], [3.627, 9.161, 5.801], [2.737, 2.804, 9.07], [8.162, 4.171, 3.282], [2.815, 4.904, 4.251], [10.699, 4.151, 2.219], [6.532, 5.876, 5.674]], "B": [[5.037, 6.663, 10.004], [8.736, 6.634, 4.805], [0.989, 4.901, 9.124], [4.915, 7.103, 7.581], [5.973, 7.598, 1.303], [5.252, 4.513, 0.373], [2.643, 9.164, 9.307], [0.316, 1.572, 8.925], [3.104, 3.88, 0.695], [6.873, 3.198, 6.666], [10.105, 8.126, 3.101], [0.525, 9.469, 6.03], [8.424, 7.824, 7.221], [8.953, 1.001, 7.981], [2.518, 8.812, 0.841], [8.582, 7.107, 9.736], [7.822, 10.24, 6.533], [4.338, 10.589, 8.012], [2.141, 5.057, 7.029], [0.79, 0.766, 4.851], [5.278, 1.407, 9.431], [8.431, 8.076, 1.128]], "O": [[2.74, 4.508, 5.983], [4.445, 3.575, 0.903], [1.532, 1.726, 8.439], [4.889, 7.525, 2.099], [0.024, 2.651, 1.396], [8.764, 7.211, 8.376], [6.146, 3.973, 5.701], [0.63, 2.061, 5.178], [5.917, 6.242, 7.258], [9.741, 3.521, 3.732], [8.272, 3.263, 10.187], [4.461, 10.775, 6.576], [2.046, 7.556, 0.966], [8.465, 5.836, 10.219], [3.1, 6.555, 3.85], [8.013, 5.516, 4.427], [3.218, 9.949, 8.299], [1.324, 5.809, 10.05], [8.193, 0.835, 9.066], [4.732, 5.353, 10.262], [5.843, 7.404, 10.812], [1.525, 0.376, 3.773], [10.62, 4.426, 8.885], [5.32, 0.147, 8.833], [4.245, 7.879, 6.712], [8.73, 0.37, 6.823], [4.524, 7.252, 8.9], [10.594, 8.575, 6.691], [0.213, 5.731, 1.612], [10.825, 1.075, 10.128], [2.353, 9.71, 1.855], [10.048, 1.918, 8.019], [7.244, 7.88, 1.782], [1.164, 4.276, 3.764], [6.766, 3.217, 3.326], [8.841, 4.493, 1.682], [8.578, 8.151, 10.605], [6.541, 4.647, 0.774], [7.858, 9.049, 7.154], [8.677, 1.17, 0.785], [4.368, 2.29, 8.978], [7.993, 3.675, 7.216], [9.554, 8.259, 1.871], [1.479, 6.223, 7.081], [2.114, 4.36, 8.305], [2.653, 5.002, 1.351], [2.336, 3.191, 10.698], [5.673, 6.672, 4.442], [6.378, 1.931, 6.915], [0.157, 10.7, 5.632], [5.157, 1.64, 4.665], [6.833, 10.54, 5.628], [10.829, 0.007, 1.678], [1.584, 8.433, 8.954], [4.187, 8.949, 4.206], [6.2, 1.663, 10.425], [10.505, 4.241, 6.149], [1.881, 9.06, 6.093], [9.648, 7.27, 4.08], [0.318, 8.91, 3.423], [4.17, 3.925, 3.781], [3.127, 9.3, 10.569], [8.261, 6.976, 6.072]], "Si": [[5.467, 3.197, 4.25], [4.455, 7.424, 3.696], [1.048, 10.158, 2.651], [7.809, 1.706, 10.386], [1.535, 6.055, 0.785], [10.334, 1.277, 0.821], [8.057, 4.586, 0.25], [0.134, 3.536, 4.815], [5.726, 0.822, 5.906]]}}, "run_times": ["melt and quench on the learned potential PET-MAD-S 1.6 (with VASP's single points, to correct its pressure), 6 runs (102 atoms): 5,648 to 7,483 s each on 4 vCPUs (AMD EPYC).", "r²SCAN+rVV10 relaxation in VASP, 6 runs (102 atoms): 296 to 433 s each on 16 vCPUs (AMD EPYC, Intel Xeon).", "r²SCAN response to a field in VASP, 4 runs (102 atoms): 824 to 3,553 s each on 16 vCPUs (AMD EPYC, Intel Xeon).", "r²SCAN+rVV10 force constants in VASP, 4 runs (102 atoms): 397 to 867 s each on 16 vCPUs (AMD EPYC).", "r²SCAN+rVV10 elastic constants in VASP, 6 runs (102 atoms): 820 to 1,122 s each on 16 vCPUs (AMD EPYC, Intel Xeon).", "HSE06 levels in VASP, 4 runs (102 atoms): 105 to 162 s each on 16 vCPUs (AMD EPYC).", "r²SCAN optical spectrum in VASP, 4 runs (102 atoms): 486 to 555 s each on 16 vCPUs (AMD EPYC).", "r²SCAN response to a field in VASP (again, by damped steps, as the Born charges had missed their sum rule), 2 runs (102 atoms): 1,137 to 1,705 s each on 16 vCPUs (AMD EPYC)."]}